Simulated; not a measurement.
{"property": "segregation of a dopant, solute or vacancy to a planar fault", "host": "Pt", "host_structure": "fcc", "fault": "intrinsic stacking fault on (1 1 1)", "guest": "Ni on a site of Pt", "series": ["Guests on sites of Pt at the intrinsic stacking fault on (1 1 1) in fcc Pt"], "definition": "A segregation energy is that of the cell with the guest at a site, less that with it at the reference, 12.6 Å from the fault's middle. A negative one means that the fault binds the guest.", "method": "r²SCAN, with plane waves and PAW, in a fixed periodic cell of 132 sites, in which the faults lie 25 Å apart and the guest 9.7 Å from its images. The learned potential PET-MAD, which knows no charge, relaxed 15 starts, with the guest or its neighbours pushed off each site. r²SCAN relaxed every atom, from each ideal site, keeping each start's symmetry. The plane waves faded out smoothly about a cutoff of 570 eV, with Gaussian smearing of 0.2 eV, and energies are taken to zero width. It was relaxed on 4×4×1 k-points, and its energy is on 7×7×2. The DFT code's search for lower electronic states ran on each final structure, on the coarser mesh, and included magnetic ones. PBEsol and RPBE repeated the main sites as single points on r²SCAN's structures, at 360 and 360 eV. The structures were scaled by 0.994 for PBEsol and 1.013 for RPBE, which brings the pure host to that functional's own volume. There is no spin–orbit coupling, and no vibration or temperature. Neighbours are listed out to 3.40 Å, or to 1.22 times the nearest one's distance if that is more.", "known_errors": "No segregation energy has been checked directly. The changes that they imply in an intrinsic fault's energy missed their check against four measured alloys of Cu and Ag, with 5 to 10% of solute: all fell, as measured, but the median error was 75% (8 mJ/m²), and the three of Cu fell too far. Wider or longer cells, or denser k-meshes, moved the energies of ten substitutional solutes in nonmagnetic elemental metals by 0.005 eV (5%) on average, and at most by 0.02. Larger cells weren't tried in compounds. A search with three times the starts and no symmetry changed one of 13 cases drawn at random, none of them an interstitial, by over 0.01 eV. That was Ni in TiN, by 0.06, which can leave its site in several directions. A metal's expansion is an estimate, corrected by the finer mesh's stress and a guessed stiffness, and can differ by 0.05 Å from its relaxed structure's.", "segregation_energy_on_the_site_nearest_the_fault's_middle_eV": {"r2SCAN": 0.059, "PBEsol": 0.056, "RPBE": 0.049}, "agreement": "The methods agree on the sign. They span 0.01, or 18% of their mean size.", "lowest_site_near_the_fault": {"height_ang": -3.46, "segregation_energy_eV": {"r2SCAN": -0.036, "PBEsol": -0.007, "RPBE": -0.012}}, "sites": [{"height_ang": -1.17, "segregation_energy_eV": {"r2SCAN": 0.059, "PBEsol": 0.056, "RPBE": 0.049}, "r2SCAN": {"without_the_guest": {"stacking": "hexagonal", "neighbours_ang": "6 Pt at 2.787, 3 Pt at 2.806, 3 Pt at 2.832", "bader_charge_e": -0.01}, "neighbours_ang": "2 Pt at 2.702, 2 Pt at 2.728, 1 Pt at 2.761, 3 Pt at 2.774, 4 Pt at 2.784", "move_off_the_site_ang": 0.03, "bader_charge_e": 0.64, "moment_muB": 1.25, "segregation_on_the_coarser_mesh_eV": 0.059}}, {"height_ang": -3.46, "segregation_energy_eV": {"r2SCAN": -0.036, "PBEsol": -0.007, "RPBE": -0.012}, "r2SCAN": {"without_the_guest": {"stacking": "cubic", "neighbours_ang": "3 Pt at 2.781, 6 Pt at 2.787, 3 Pt at 2.806", "bader_charge_e": 0.01}, "neighbours_ang": "6 Pt at 2.733, 6 Pt at 2.758", "move_off_the_site_ang": 0.04, "bader_charge_e": 0.65, "moment_muB": 1.26, "segregation_on_the_coarser_mesh_eV": -0.048}}, {"height_ang": -5.73, "segregation_energy_eV": {"r2SCAN": -0.031}, "r2SCAN": {"without_the_guest": {"stacking": "cubic", "neighbours_ang": "6 Pt at 2.783, 6 Pt at 2.787", "bader_charge_e": 0.0}, "neighbours_ang": "3 Pt at 2.713, 3 Pt at 2.726, 6 Pt at 2.758", "move_off_the_site_ang": 0.01, "bader_charge_e": 0.64, "moment_muB": 1.25, "segregation_on_the_coarser_mesh_eV": -0.057}}, {"height_ang": -10.28, "segregation_energy_eV": {"r2SCAN": -0.001}, "r2SCAN": {"without_the_guest": {"stacking": "cubic", "neighbours_ang": "12 Pt at 2.787", "bader_charge_e": 0.0}, "neighbours_ang": "6 Pt at 2.725, 6 Pt at 2.758", "move_off_the_site_ang": 0.0, "bader_charge_e": 0.64, "moment_muB": 1.24, "segregation_on_the_coarser_mesh_eV": -0.007}}, {"height_ang": -12.56, "role": "the reference", "stands_at_eV": 0.0, "r2SCAN": {"without_the_guest": {"stacking": "cubic", "neighbours_ang": "12 Pt at 2.787", "bader_charge_e": 0.0}, "neighbours_ang": "6 Pt at 2.725, 6 Pt at 2.758", "move_off_the_site_ang": 0.0, "bader_charge_e": 0.64, "moment_muB": 1.25}}], "change_in_the_fault's_energy_for_each_percent_of_those_sites_mJ_per_m2": {"about": "It's an estimate for dilute guests spread at random, with no segregation. One part sums the energies on the 6 atomic planes of Pt nearest the fault, and is uncertain by about 0.7, from the reference alone. The other is from the fault's own stress, as each per cent changes the lattice by −0.068%, taken as alike along all axes.", "r2SCAN": -3.1, "its_parts": {"from_the_sites": -0.4, "from_the_lattice": -2.8}}, "relaxation_volume_at_the_reference_from_the_cell's_pressure_r2SCAN_ang3": -3.1, "clean_fault_r2SCAN": {"energy_mJ_per_m2": 336, "expansion_along_the_normal_ang": 0.08, "volume_for_each_site_ang3": 15.36}, "perfect_crystal_r2SCAN": {"space_group": "Fm-3m (225)", "unstrained_cell_to_which_the_indices_refer": {"a_ang": 3.942, "b_ang": 3.942, "c_ang": 3.942, "alpha": 90.0, "beta": 90.0, "gamma": 90.0}, "bulk_modulus_at_fixed_shape_and_sites_GPa": 271}, "structures_r2SCAN": {"about": "The atoms are those nearest the guest, in Å from it, with z along the fault's normal.", "cell_ang": [[8.361, -4.827, 0.0], [0.0, 9.655, 0.0], [0.0, 0.0, 25.116]], "at_a_height_of_-1.17_ang": ["Ni 0.000 0.000 0.000", "Pt -2.702 -0.025 -0.017", "Pt -1.330 2.353 -0.017", "Pt 2.728 -0.004 -0.016", "Pt 1.368 -2.361 -0.016", "Pt -1.359 0.784 -2.272", "Pt 1.388 0.789 -2.267", "Pt 0.010 -1.597 -2.267", "Pt -1.376 0.794 2.277", "Pt 1.397 2.406 -0.018", "Pt -1.385 -2.413 -0.018", "Pt 1.404 0.794 2.271", "Pt 0.015 -1.613 2.271", "Pt -2.778 -1.621 2.303", "Pt 0.015 3.217 2.303", "Pt -2.789 -1.627 -2.310", "Pt 0.015 3.228 -2.310", "Pt 2.811 -1.623 2.300", "Pt 2.815 -1.625 -2.303", "Pt 0.017 -0.010 4.580", "Pt -4.160 2.402 -0.022", "Pt -4.149 0.785 -2.310", "Pt -2.755 3.200 -2.310", "Pt -4.161 0.788 2.299", "Pt -2.763 3.209 2.299", "Pt -1.377 -0.814 -4.550", "Pt 0.016 1.600 -4.550", "Pt 0.009 -4.824 -0.024", "Pt 1.408 -0.813 -4.548", "Pt 4.177 0.784 -2.309"], "at_the_reference": ["Ni 0.000 0.000 0.000", "Pt 1.368 0.790 -2.221", "Pt -1.368 -0.790 2.221", "Pt 1.368 -0.790 2.221", "Pt 0.000 -1.579 -2.221", "Pt 0.000 1.579 2.221", "Pt -1.368 0.790 -2.221", "Pt 1.379 2.389 0.000", "Pt 2.758 0.000 0.000", "Pt -1.379 -2.389 0.000", "Pt 1.379 -2.389 0.000", "Pt -2.758 0.000 0.000", "Pt -1.379 2.389 0.000", "Pt 2.801 1.617 2.270", "Pt -2.801 -1.617 -2.270", "Pt 0.000 -3.235 2.270", "Pt 2.801 -1.617 -2.270", "Pt -2.801 1.617 2.270", "Pt 0.000 3.235 -2.270", "Pt 1.394 0.805 4.521", "Pt -1.394 -0.805 -4.521", "Pt 0.000 -1.609 4.521", "Pt 1.394 -0.805 -4.521", "Pt -1.394 0.805 4.521", "Pt 0.000 1.609 -4.521", "Pt -4.163 -0.791 2.268", "Pt 2.767 3.210 -2.268", "Pt -2.767 -3.210 2.268", "Pt 4.163 0.791 -2.268", "Pt -1.397 -4.001 -2.268"]}, "run_times": ["r²SCAN relaxation of the perfect crystal, in the DFT code (1 atoms): 16 s on 8 vCPUs (AMD EPYC).", "r²SCAN relaxation of a fault, with single points of it and of the perfect crystal, in the DFT code (11 atoms): 445 s on 16 vCPUs (AMD EPYC).", "a search of a guest's sites and forms on the learned potential PET-MAD (132 atoms): 67 s on 16 vCPUs (AMD EPYC).", "r²SCAN runs of the wide cell without a guest, in the DFT code, 2 runs (132 atoms): 118 to 540 s each on 16 vCPUs (AMD EPYC, AMD EPYC 9755).", "r²SCAN relaxation and single point of a guest at one site, in the DFT code (132 atoms): 429 s on one H100.", "r²SCAN relaxation and single point of a guest at one site, in the DFT code, 4 runs (132 atoms): 6,256 to 13,772 s each on 16 vCPUs (AMD EPYC, Intel Xeon).", "PBEsol search for the perfect crystal's volume, in the DFT code (1 atoms): 5 s on 8 vCPUs (AMD EPYC).", "PBEsol single points on r²SCAN's structures, in the DFT code, 3 runs (132 atoms): 536 to 2,248 s each on 16 vCPUs (AMD EPYC 9755, Intel Xeon).", "RPBE search for the perfect crystal's volume, in the DFT code (1 atoms): 5 s on 8 vCPUs (AMD EPYC).", "RPBE single points on r²SCAN's structures, in the DFT code, 2 runs (132 atoms): 1,326 to 1,555 s each on 16 vCPUs (Intel Xeon).", "RPBE single points on r²SCAN's structures, in the DFT code (132 atoms): 87 s on one H100."]}